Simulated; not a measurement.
{"formula": "U2Ta3Ge4", "space_group": "Pnma", "property": "magnetic ground state among collinear orders", "method": {"name": "r²SCAN", "program": "dft", "known_error": "On compounds of Ce, Yb and the actinides in our tests, it told rightly whether a magnet has a net moment or is an antiferromagnet in 29 of 41, and gave moments to 30 of 43 that have no magnetic order. Its competing phases and elements may have used any of our builds. Put on one zero, their energies agreed within 0.13 meV per atom in nine of ten, but about one magnetic run in fifty ended in another state."}, "notes": ["The moments are spins alone, and a site's is that within a sphere whose radius is about 0.4 of its atom's shortest bond.", "The values with spin–orbit coupling rest on a further run, with no atom moved and the spins started along c. All the others leave it out. A small change in an actinide's spin doesn't show that the coupling matters little.", "A partly filled 5f shell has several states in r²SCAN, and a calculation can end in one that is up to 0.1 eV per atom above the lowest, with another gap and another ranking of the magnetic orders. In our tests, r²SCAN's volumes for metals with moments on uranium ran from 4% too small to 7% too large.", "The moments on uranium are the spins alone, without the orbital moment, which opposes the spin and is usually as large or larger. The real moments on uranium, and their order, may be quite different, and in many such metals they vanish.", "DFT can miss strong correlation in the 5f bands of uranium, so the real states at the Fermi level may be quite different.", "r²SCAN can give a metal moments that are too large, or that the real one lacks, and can choose the wrong order."], "caution": "Some of these results are doubtful; see the notes after them.", "values": {"magnetic_order": "antiferromagnetic", "kind_of_order_is_decided_in_this_method": true, "net_moment_μB_per_formula_unit": 0.0, "site_moments_μB": {"U": [2.18, -2.18]}, "with_spin_orbit": {"sizes_of_spin_moments_μB": {"U": 1.99}}, "without_it_on_the_same_k_points": {"sizes_of_spin_moments_μB": {"U": 2.18}}, "list_of_orders": [{"order": "the ground state's order (spins opposed in none of the U–U pairs at 3.50 Å, none at 3.69 Å and all at 4.27 Å)", "energy_meV_per_magnetic_atom": -4.4}, {"order": "parallel spins", "energy_meV_per_magnetic_atom": 0}, {"order": "spins opposed in none of the U–U pairs at 3.50 Å, half at 3.69 Å and all at 4.27 Å", "energy_meV_per_magnetic_atom": 14.5}, {"order": "spins opposed in 1/4 of the U–U pairs at 3.50 Å, 1/4 at 3.69 Å and 3/4 at 4.27 Å", "energy_meV_per_magnetic_atom": 17.6}, {"order": "spins opposed in all of the U–U pairs at 3.50 Å, none at 3.69 Å and all at 4.27 Å", "energy_meV_per_magnetic_atom": 47}]}, "structure": {"cell": {"a": 7.017, "b": 13.503, "c": 7.18}, "sites": [["U", "8d", 0.006, 0.0924, 0.168], ["Ta", "4c", 0.1665, 0.25, 0.507], ["Ta", "8d", 0.1611, 0.6254, 0.33], ["Ge", "4c", 0.0411, 0.25, 0.8724], ["Ge", "4c", 0.3064, 0.25, 0.1367], ["Ge", "8d", 0.1701, 0.0446, 0.5404]], "relaxed_in": "r²SCAN", "starting_structure": "a calculated one from the Materials Project"}, "ground_state": {"method": "r²SCAN", "program": "dft", "energy_above_hull_meV_per_atom": 0}, "notes_on_the_results": {"notes": ["By their coarse meshes of k-points, the list's energies can be several meV off.", "Spins are parallel out to 3.70 Å, and opposed in all of the U–U pairs at 4.26 Å and in none at 5.38 Å. The spins form (010) layers 2.5 to 4.3 Å apart, two up and two down.", "This is the lowest state found from 35 collinear starts. The list's distances and energies, per U, are from rougher runs with fewer k-points, on the structure relaxed from parallel spins. With the two compared states relaxed and with the full k-points, this state lies 8.6 meV per U below parallel spins. The list leaves out further states, from +19.5 up."]}}